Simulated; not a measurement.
{"formula": "La2RhIrAl4", "space_group": "Amm2", "property": "orbital make-up of the electronic states", "method": {"name": "r²SCAN, with Löwdin's projections of the states", "program": "our DFT code", "known_error": "In our tests on 61 crystals, our DFT code and VASP agreed within 0.05 eV on a centre and 1 point on a share nine times in ten, but another choice of orbitals often changes a share by 10 to 60% of itself, and typically moves a centre by 0.1 eV, or by 0.3 for an early metal's d and 0.7 for a metal's p."}, "notes": ["Our DFT code projects the states on free atoms' orbitals, made orthogonal by Löwdin's method, and our own script averages over energy, so counts and shares are approximate.", "A shell's centre is the mean energy of the middle 80% of its filled states, over all its element's atoms, and its marks are the means around their 10% and 90% points. Its count includes its share of the bonds, so a formally empty shell has one too.", "Energies are from the Fermi level, and states are counted down to −12 eV, or −17 for La 5d and Al 3p. A shell may have gaps between its marks, so its centre is a mean and needn't be a level. Weight in a distant band can pull a mark far out, and the centre too.", "Densities of states are of both spins, and are converged to about 5%, except beside narrow peaks and in dips. Those at the Fermi level are averaged over about 0.1 eV, so beside a steep edge they take in its tail.", "The rest of the states lies in shells that aren't named, such as most elements' outer s, or in no orbital, as between the atoms. Most metals' empty p shells aren't projected on, so their neighbours' counts and shares take in part of that weight.", "The d shell of La is wide enough to take in part of the neighbours' states, so its weight in the filled states and at the Fermi level can be too high.", "The f shell of La is empty in the free atom, so its count is mixed in from other states, and its weight in the filled states and at the Fermi level depends much on the projection.", "These states are calculated without spin–orbit coupling, which would split Ir 5d."], "values": {"filled_shells": {"La 5d": {"electrons_per_atom": 2.1, "centre_eV": -2.54, "lower_mark_eV": -5.9, "upper_mark_eV": -0.4}, "La 4f": {"electrons_per_atom": 0.2, "centre_eV": -1.81, "lower_mark_eV": -4.2, "upper_mark_eV": -0.3}, "Rh 4d": {"electrons_per_atom": 8.5, "centre_eV": -2.93, "lower_mark_eV": -4.5, "upper_mark_eV": -1.5}, "Ir 5d": {"electrons_per_atom": 8.1, "centre_eV": -3.09, "lower_mark_eV": -4.8, "upper_mark_eV": -1.5}, "Al 3p": {"electrons_per_atom": 2.0, "centre_eV": -2.94, "lower_mark_eV": -6.4, "upper_mark_eV": -0.6}}, "states_at_the_fermi_level_per_eV_per_atom": 0.63, "mean_states_per_eV_per_atom_in_ranges_from_the_fermi_level": {"−1.5 to 0 eV": 0.56, "−0.3 to 0 eV": 0.44, "0 to 0.3 eV": 0.8, "0 to 1.5 eV": 0.56}, "shares_at_the_fermi_level_percent": {"La 5d": 35, "Al 3p": 35, "Ir 5d": 7, "Rh 4d": 6, "La 4f": 3, "the rest": 13}, "states_at_the_fermi_level_per_eV_per_atom_of_its_element": {"La 5d": 0.89, "La 4f": 0.076, "Rh 4d": 0.31, "Ir 5d": 0.36, "Al 3p": 0.44}}, "structure": {"cell": {"a": 7.289, "b": 4.252, "c": 10.746}, "sites": [["La", "2a", 0, 0, 0], ["La", "2b", 0.5, 0, 0.1076], ["Rh", "2a", 0, 0, 0.2639], ["Ir", "2b", 0.5, 0, 0.8382], ["Al", "4c", 0.192, 0, 0.7251], ["Al", "4c", 0.3084, 0, 0.3803]], "relaxed_in": "r²SCAN", "starting_structure": "a calculated one from the Open Quantum Materials Database"}, "ground_state": {"method": "r²SCAN", "program": "our DFT code", "energy_above_hull_meV_per_atom": 1, "magnetic_order": "none"}, "notes_on_the_results": {"notes": ["Within 1.5 eV of the Fermi level the density of states, per eV and atom and averaged over about 0.1 eV, is highest (0.83) at +0.15 eV. It stays above half of that from −0.18 to +0.53 eV. Within 1.5 eV of the Fermi level it is lowest (0.27) at +0.85 eV."]}, "run_times": {"this_property": ["Our DFT code, r²SCAN single point with density of states (8 atoms, 405 k-points, 2,601-point k-mesh for the density of states): 39 s on 16 vCPUs (AMD EPYC)."]}}